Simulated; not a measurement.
{"formula": "WAl5", "space_group": "P6_322", "property": "optical response and colour of a metal", "method": {"name": "r²SCAN", "program": "dft", "known_error": "In our tests on 21 metals, its reflectance near 633 nm missed the measured one by 4 percentage points in the median, but by 19 to 28 in copper, TiN and AuAl₂, and in an earlier test by 38 in VN."}, "notes": ["The spectrum is that of independent particles, without local fields or spin–orbit coupling. The free electrons' damping isn't calculated, but taken as 0.1 eV. The transitions between bands are smeared by 0.1 eV, and their lifetimes, which would smooth peaks and dips, are left out.", "A reflectance is a flat surface's at normal incidence, and the colour is that of its mirror reflection in daylight. They and ε are means over polarisations. The film is free-standing and has that mean ε, and the sunlight is AM1.5G. The sphere is far smaller than the wavelength, and a value for a range is a mean over photon energy.", "The lowest plasmon is taken as the first energy at which ε₁ rises through zero with an ε₂ under 2, or under 5 if that zero is sharp. The strongest peak of energy loss can lie far higher. Over 8 eV ε₁ often grazes zero, so the plasmon can be many eV wide, and another zero could have counted. Its energy hasn't been tested against measurement."], "structure": {"cell": {"a": 4.869, "c": 8.831}, "sites": [["W", "2c", "1/3", "2/3", 0.25], ["Al", "2b", 0, 0, 0.25], ["Al", "2d", "1/3", "2/3", 0.75], ["Al", "6g", 0.6629, 0, 0]], "relaxed_in": "r²SCAN", "starting_structure": "a calculated one from the Materials Project"}, "values": {"unscreened_plasma_energy_of_free_electrons_eV": 4.04, "least_unscreened_plasma_energy_over_polarisations_eV": 3.7, "polarisation_of_plasmon_and_onset": "across c", "lowest_plasmon_eV": 18.49, "interband_onset_eV": null, "reflectance_percent": {"450 nm": 55, "550 nm": 56, "633 nm": 54, "650 nm": 54}, "permittivity_at_633_nm": {"ε1": 19, "ε2": 29}, "interband_ε2": {"0.5 eV": 15, "0.75 eV": 13, "1 eV": 19, "1.25 eV": 19, "1.5 eV": 26, "2 eV": 29, "3 eV": 28, "5 eV": 16}, "colour_CIELAB": {"L*": 80, "a*": -2, "b*": 0, "C*": 2}, "sunlight_absorbed_by_an_opaque_piece_percent": 45, "daylight_through_a_10_nm_film_percent": 13, "width_of_hyperbolic_range_eV": 0.0, "absorption_of_a_small_sphere_in_water_um2_per_um3": {"400 to 700 nm": 7.1, "700 to 1350 nm": 2.9}, "mean_interband_ε2_from_800_to_2500_nm": 18}, "ground_state": {"method": "r²SCAN", "program": "dft", "energy_above_hull_meV_per_atom": 0, "magnetic_order": "none"}, "notes_on_the_results": {"notes": ["The free electrons' plasma energy is 4.04 eV (4.2 across c and 3.7 along c). The plasmon is given for light polarised across c, where the crystal conducts best. That polarisation's ε₁ first rises through zero at 0.74 eV, but with an ε₂ of 20 that is too damped to count as a plasmon. The lowest zero that is sharp, or has little loss, is the plasmon at 18.49 eV.", "Up to 8 eV, the mean ε₂ of the transitions between bands has a local peak of 33 at 2.2 eV. For light polarised across c, the ε₂ of the transitions between bands is already over 1 at 0.3 eV, the lowest energy that is looked at, so no onset is given. A clear window, in which it stays under 1 just above the plasmon, is looked for only where the plasmon lies under 5 eV.", "At 633 nm, depending on the polarisation, it reflects 52% across c and 59% along c, a contrast of 7 points.", "The absorption of a small sphere of it in water has no strong, clear peak between 0.5 and 5 eV, but rises to 28 μm² per μm³ by 5 eV. The sphere's plasmon needs ε₁ near −3.5 and a small ε₂.", "From 3.06 eV to 3.66 eV, ε₁ is negative for one polarisation and positive for another, and that is the widest of several such stretches. But to count as hyperbolic it has to be larger in size than ε₂ in both, and no such range is 0.05 eV wide. Within that stretch it comes nearest at 3.24 eV, where ε is 6.0 + 29i across c and −2.2 + 26i along c."]}, "run_times": {"this_property": ["r²SCAN single point with independent-particle optics (12 atoms, 405 k-points, 66 empty bands): 7.9 min on 4 vCPUs (Intel Xeon)."]}}